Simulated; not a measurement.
{"formula": "K4Au2BiAs", "space_group": "Amm2", "property": "Mössbauer parameters", "of": {"nucleus": "197Au"}, "method": {"name": "r²SCAN+rVV10", "program": "dft", "known_error": "Those of linear gold(I) were 11 to 38% too small, and those of square-planar gold(III) up to 1.9 mm/s off, most of all where the measured one is near zero."}, "notes": ["Spin–orbit coupling is left out, which can move the gradients at and beside Au and Bi. In our tests it moved some heavy elements' by next to nothing, and Bi's in Bi₂Se₃ by over half.", "The line was fitted to shifts from −1.47 to +2.45 mm/s, so one outside that range may be further off.", "The remaining notes are on the crystal's structure and ground state.", "Without spin–orbit coupling, the gap in r²SCAN+rVV10 of a compound of Pb, Bi or Po can be far wider than the real one, as it is in PbTe and Bi₂Te₃.", "With spin–orbit coupling a gap in r²SCAN+rVV10 is usually too narrow, so it needn't be nearer the real one than the gap without."], "values": {"sites": {"Au": {"isomer_shift_mm_per_s": null, "quadrupole_splitting_mm_per_s": -4.95, "Vzz_1e21_V_per_m2": -46.6, "asymmetry": 0.09, "Vzz_axis": "along its bonds to As and Bi"}}}, "structure": {"cell": {"a": 6.43, "b": 10.211, "c": 7.705}, "sites": [["K", "4d", 0, 0.1646, 0], ["K", "4e", 0.5, 0.178, 0.3267], ["Au", "4c", 0.2677, 0, 0.6855], ["Bi", "2a", 0, 0, 0.4093], ["As", "2b", 0.5, 0, 0.9461]], "relaxed_in": "r²SCAN+rVV10", "starting_structure": "a calculated one from the Open Quantum Materials Database"}, "ground_state": {"method": "r²SCAN+rVV10", "program": "dft", "energy_above_hull_meV_per_atom": 8, "magnetic_order": "none"}, "notes_on_the_results": {"notes": ["The parameters are for atoms at rest. Velocities are for the γ ray of 77.3 keV. The splitting has the sign of eQVzz, for the ground level's tabulated quadrupole moment Q of +547 mb (Stone, IAEA, INDC(NDS)-0833, 2021).", "At Au the isomer shift comes out as +3.49 mm/s.", "By Löwdin's projections in the DFT code, Au's d orbitals hold 9.78 electrons, and dxy + dx²−y² − (dxz + dyz)/2 − dz² is +0.16, with z along the axis of Vzz. These counts move charge from anions to cations, so they compare only between sites with like neighbours, and to about 0.03 electron. A positive imbalance makes Vzz more positive, but uneven p orbitals, which aren't counted, often outweigh it.", "The isomer shift is against a source in Pt, from the density at the nucleus by a straight line that is fitted to the measured shifts of 12 sites. It misses those by nearly a fifth of their range, so the shift isn't given as a value."]}, "run_times": {"this_property": ["r²SCAN+rVV10 single point with electric field gradients (8 atoms, 144 k-points): 22 s on 4 vCPUs (Intel Xeon).", "r²SCAN+rVV10 single point (8 atoms, 144 k-points): 65 s on 4 vCPUs (Intel Xeon).", "Together these used 5.8 vCPU-minutes."]}}